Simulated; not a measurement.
{"formula": "Ba6Ca7", "space_group": "R-3m", "property": "phonon-limited electrical resistivity", "method": {"name": "An attempt at harmonic phonons and their coupling to the electrons by linear response in r²SCAN, without spin–orbit coupling, and then at the Boltzmann equation, whose result our own script scales to the converged plasma energy", "program": "dft", "known_error": "In our tests it gave 0.35 to 1.6 times the measured resistivities of 37 compounds, and typically 0.85 times."}, "notes": ["Ba and Ca are ordered here on sites with like surroundings, over which a real sample may mix them at random. The resistivity is the ordered model's. Scattering by disorder is left out, and can far outweigh the phonons', so the disordered alloy's may be many times higher."], "caution": "Some of these results are doubtful; see the notes after them.", "values": {"resistivity_300K_microohm_cm": null}, "structure": {"cell": {"a": 7.739, "c": 41.952}, "sites": [["Ba", "6c", 0, 0, 0.1678], ["Ba", "6c", 0, 0, 0.3495], ["Ba", "6c", 0, 0, 0.452], ["Ca", "3a", 0, 0, 0], ["Ca", "18h", 0.1668, 0.8332, 0.7417]], "relaxed_in": "r²SCAN", "starting_structure": "a calculated one from the Alexandria database"}, "ground_state": {"method": "r²SCAN", "program": "dft", "energy_above_hull_meV_per_atom": 0, "magnetic_order": "ferromagnetic", "kind_of_order_is_decided_in_this_method": false}, "notes_on_the_results": {"notes": ["No value is given. The ground state has moments, which a run in PBEsol didn't keep, and this calculation is of the crystal without them.", "It is a semimetal or a poor metal, with a plasma energy of 1.4 eV in r²SCAN, whose few carriers depend too much on the functional and the mesh. The run's numbers follow all the same. They may be far off.", "The DFT code relaxed the crystal again in r²SCAN, where its volume is 0.4% smaller. Linear response gave its harmonic phonons and their coupling to the electrons, on a mesh that stands for a supercell 15 Å wide. The electrons' smearing of 0.4 eV, with which the phonons were calculated, can hide a weak charge-density wave. For the sums over the Fermi surface, the phonons and their coupling were interpolated onto a much denser mesh.", "By the Boltzmann equation, phonons give a perfect crystal 147 μΩ cm at 300 K, as the inverse of its mean conductivity. It is 140 in the plane of a and b, and 162 along c.", "Carriers, in r²SCAN: a plasma energy of 1.42 eV, 1.15 states per eV per atom at the Fermi level, and a root mean square speed of 0.19 × 10⁶ m/s. The plasma energy is a root mean square over directions. It is 1.42 in the plane of a and b, and 1.42 along c.", "Scattering: λ = 0.26, and λ_tr = 0.27 with each collision counted by how much it turns the current. Half of λ_tr comes from phonons under 4.5 meV. The lifetime, by Drude's formula, is 16.5 fs.", "In μΩ cm, the resistivity is 1207 λ_tr over the square of the plasma energy in eV, times 0.99 for how fully 300 K excites the phonons, and times 0.92 for the rest: the current favours the states that scatter least, and the bands change within kT of the Fermi level. With only the temperature and the phonons' excitation changed, as in Ziman's formula, it rises by 0.337% per K at 300 K, and falls to 35.0 μΩ cm at 77 K, where that formula errs high. Half of the resistivity at 77 K comes from phonons under 4.3 meV.", "The mean free path, weighted by the current, is 3.93 nm. A square wire 8 nm wide along a, the best of three directions at right angles, would have 194 μΩ cm, if its walls scatter every electron diffusely. Wires in other directions may differ: in our two tests on cubic metals, they gave up to 7% more in NiAl, and about twice as much in ReO₃.", "By Drude's formula, the resistivity is scaled from the plasma energy on the Fermi surface's mesh to the converged one. The mean free path isn't scaled, and its change with the mesh isn't given. With an eighth of the points on the mesh for the Fermi surface, the resistivity comes out 2% lower, and changes by up to 3% along single directions, and the wire's differs by 2%. The full mesh's density of states is within 3% of the converged one. The phonons' own mesh wasn't refined. At q = (0, 0, 1.5) and q = (0.5, 0, 0.5) in the reciprocal axes of the cell that is given, where a distortion would double the primitive cell, the phonons are merely interpolated, so an instability there could be missed.", "The remaining notes are on the crystal's structure and ground state.", "The magnetic order is undecided, since no other order was obtained on this structure. DFT often gives a metal weak moments that the real one lacks, so this one's may not be real.", "A distortion to a lower symmetry shifts atoms by up to 0.09 Å, which is averaged out in the structure that is given."]}, "run_times": {"this_property": ["r²SCAN single point (13 atoms, 16 k-points): 10 s on 4 vCPUs (Intel Xeon).", "r²SCAN relaxation, 2 runs (13 atoms): 7 s (64 k-points, 4 steps) and 10 s (196 k-points, 2 steps) on 16 vCPUs (AMD EPYC).", "r²SCAN DFPT electron–phonon coupling with its ground state, Boltzmann resistivity and Eliashberg equations (13 atoms, 32 k-points, 4-point q-mesh, 864-point fine k- and q-mesh): 2.1 h on 60 vCPUs (Intel Xeon).", "Together these used 126 vCPU-hours."]}}